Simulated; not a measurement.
{"formula": "CsNaS", "space_group": "P4/nmm", "property": "electric field gradients and quadrupole couplings", "method": {"name": "r²SCAN+rVV10", "program": "dft", "known_error": "In our tests on 74 crystals, 83 quadrupole couplings of various elements lay typically 10% from the measured ones, and within 25% four times in five, though small ones can be far off."}, "notes": ["The gradients are for atoms at rest. Vzz is the tensor's principal value of largest size. A coupling is the size of eQVzz/h, for the isotope's tabulated quadrupole moment Q (Stone, IAEA, INDC(NDS)-0833, 2021).", "The remaining notes are on the crystal's structure and ground state.", "The gap in r²SCAN+rVV10 is typically 20 to 30% too narrow, by our tests."], "caution": "The crystal's structure or ground state is in some doubt; see the notes after the results.", "values": {"sites": {"Cs": {"Vzz_1e21_V_per_m2": 0.93, "asymmetry": 0.0, "isotope": "133Cs", "quadrupole_coupling_size_MHz": 0.077, "highest_NQR_line_MHz": 0.016}, "Na": {"Vzz_1e21_V_per_m2": 0.46, "asymmetry": 0.0, "Vzz_axis": "along c", "isotope": "23Na", "quadrupole_coupling_size_MHz": 1.16, "highest_NQR_line_MHz": 0.582}, "S": {"Vzz_1e21_V_per_m2": 0.41, "asymmetry": 0.0, "isotope": "33S", "quadrupole_coupling_size_MHz": 0.681, "highest_NQR_line_MHz": 0.34}}}, "structure": {"origin_choice": 2, "cell": {"a": 4.763, "c": 7.806}, "sites": [["Cs", "2c", 0.25, 0.25, 0.3523], ["Na", "2a", 0.75, 0.25, 0], ["S", "2c", 0.25, 0.25, 0.8078]], "relaxed_in": "r²SCAN+rVV10", "starting_structure": "a measured one from the Crystallography Open Database"}, "ground_state": {"method": "r²SCAN+rVV10", "program": "dft", "energy_above_hull_meV_per_atom": 0, "magnetic_order": "none"}, "notes_on_the_results": {"notes": ["The remaining notes are on the crystal's structure and ground state.", "Learned potentials relaxed some other structures of this formula and put them higher, and DFT didn't calculate them, so one may still be lower."]}, "run_times": {"this_property": ["r²SCAN+rVV10 single point with electric field gradients (6 atoms, 216 k-points): 4 s on 4 vCPUs (AMD EPYC)."]}}